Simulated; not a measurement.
{"formula": "Ga4SnSe7", "space_group": "Pmn2_1", "property": "Bader charges", "method": {"name": "r²SCAN+rVV10, with Bader's analysis of the density", "program": "our DFT code", "known_error": "In our tests on over 100 crystals, our DFT code's and VASP's mean charges of an element differed by 0.01 e in the median, and by about 0.3 e at most, in perchlorates, where our DFT code's match a calculation with all the electrons."}, "notes": ["Sites are numbered by element in the order of the structure's list, and are given only where an element's atoms differ by 0.05 e or more.", "A Bader charge is not an oxidation state: in a salt it's usually smaller, and in an alloy it also counts how the atoms share the space.", "Our own script averages the atoms' charges, and gives any maximum of the density on a bond between two like atoms of a non-metal or metalloid to those atoms.", "The values leave out spin–orbit coupling.", "The remaining notes are on the crystal's structure and ground state.", "The gap in r²SCAN+rVV10 is typically 20 to 30% too narrow, by our tests."], "caution": "The crystal's structure or ground state is in some doubt; see the notes after the results.", "values": {"mean_charges_e": {"Ga": 1.07, "Sn": 0.95, "Se": -0.75}, "charges_of_unlike_sites_e": {"Se1": -0.78, "Se2": -0.72, "Se3": -0.74, "Se4": -0.75}, "mean_basin_volumes_Å3": {"Ga": 14.3, "Sn": 31.9, "Se": 32.5}}, "structure": {"cell": {"a": 15.336, "b": 6.596, "c": 6.26}, "sites": [["Ga", "4b", 0.124, 0.1588, 0], ["Ga", "4b", 0.2466, 0.6786, 0.0064], ["Sn", "2a", 0, 0.4751, 0.5456], ["Se", "2a", 0, 0.3656, 0.1011], ["Se", "4b", 0.1167, 0.8246, 0.1281], ["Se", "4b", 0.1175, 0.1631, 0.6095], ["Se", "4b", 0.2411, 0.676, 0.614]], "relaxed_in": "r²SCAN+rVV10", "starting_structure": "a calculated one from the Alexandria database"}, "ground_state": {"method": "r²SCAN+rVV10", "program": "our DFT code", "energy_above_hull_meV_per_atom": 19, "magnetic_order": "none"}, "notes_on_the_results": {"notes": ["The remaining notes are on the crystal's structure and ground state.", "The crystal lies 19 meV per atom above another structure of this formula, a measured one (COD 4001921) in space group Pc."]}, "run_times": {"this_property": ["Our DFT code, r²SCAN+rVV10 single point with Bader charges (24 atoms, 60 k-points): 32 s on 16 vCPUs (AMD EPYC)."]}}